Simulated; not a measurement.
{"formula": "Ag3FePd3O8", "space_group": "C2/m", "property": "orbital make-up of the electronic states", "method": {"name": "r²SCAN+U (U = 2.5 eV on Fe), with Löwdin's projections of the states", "program": "our DFT code", "known_error": "In our tests on eleven compounds of Cr to Ni, VASP's U, which acts on other orbitals than our DFT code's, gave the d states 1 to 9 points more of the valence edge, in one made the lowest empty state another band's, and moved the d states' centre up by up to 0.4 eV and the anion's p down by up to 0.6 in the five where those were compared, while another choice of orbitals often changes a share by 10 to 60% of itself."}, "notes": ["Our DFT code projects the states on free atoms' orbitals, made orthogonal by Löwdin's method, and our own script averages over energy, so counts and shares are approximate.", "A shell's centre is the mean energy of the middle 80% of its filled states, over all its element's atoms, and its marks are the means around their 10% and 90% points. Its count includes its share of the bonds, so a formally empty shell has one too.", "What a shell has below the lowest energy that is counted, as in the 2s bands of N, O and F, is left out, so its count can be short.", "Energies are from the Fermi level, and states are counted down to −12 eV. A shell may have gaps between its marks, so its centre is a mean and needn't be a level. Weight in a distant band can pull a mark far out, and the centre too.", "The U lowers the filled states of the shell that it acts on and raises the empty ones, so these figures depend on its size.", "Densities of states are of both spins, and are converged to about 5%, except beside narrow peaks and in dips. Those at the Fermi level are averaged over about 0.1 eV, so beside a steep edge they take in its tail.", "The rest of the states lies in shells that aren't named, such as most elements' outer s, or in no orbital, as between the atoms. Most metals' empty p shells aren't projected on, so their neighbours' counts and shares take in part of that weight.", "The remaining notes are on the crystal's structure and ground state.", "r²SCAN+U can choose the wrong magnetic order, or give one to a crystal that really has none."], "caution": "The crystal's structure or ground state is in some doubt; see the notes after the results.", "values": {"filled_shells": {"Ag 4d": {"electrons_per_atom": 9.7, "centre_eV": -4.12, "lower_mark_eV": -5.8, "upper_mark_eV": -2.8}, "Fe 3d": {"electrons_per_atom": 5.7, "centre_eV": -7.21, "lower_mark_eV": -8.5, "upper_mark_eV": -3.2}, "Pd 4d": {"electrons_per_atom": 8.1, "centre_eV": -4.41, "lower_mark_eV": -7.4, "upper_mark_eV": -2.0}, "O 2p": {"electrons_per_atom": 4.9, "centre_eV": -4.94, "lower_mark_eV": -7.6, "upper_mark_eV": -2.1}}, "states_at_the_fermi_level_per_eV_per_atom": 0.24, "mean_states_per_eV_per_atom_in_ranges_from_the_fermi_level": {"−1.5 to 0 eV": 0.14, "−0.3 to 0 eV": 0.19, "0 to 0.3 eV": 0.34, "0 to 1.5 eV": 0.56}, "shares_at_the_fermi_level_percent": {"Pd 4d": 41, "O 2p": 35, "Fe 3d": 8, "Ag 4d": 3, "the rest": 13}, "states_at_the_fermi_level_per_eV_per_atom_of_its_element": {"Ag 4d": 0.035, "Fe 3d": 0.28, "Pd 4d": 0.49, "O 2p": 0.16}}, "structure": {"cell": {"a": 10.705, "b": 6.158, "c": 7.156, "beta": 118.77}, "sites": [["Ag", "2a", 0, 0, 0], ["Ag", "4e", 0.25, 0.25, 0], ["Fe", "2d", 0, 0.5, 0.5], ["Pd", "2c", 0, 0, 0.5], ["Pd", "4f", 0.25, 0.25, 0.5], ["O", "4i", 0.1202, 0, 0.3227], ["O", "4i", 0.3828, 0, 0.653], ["O", "8j", 0.1366, 0.2487, 0.6636]], "relaxed_in": "r²SCAN+U (U = 2.5 eV on Fe)", "starting_structure": "a calculated one from the Alexandria database"}, "ground_state": {"method": "r²SCAN+U", "program": "our DFT code", "energy_above_hull_meV_per_atom": 90, "magnetic_order": "antiferromagnetic", "kind_of_order_is_decided_in_this_method": false}, "notes_on_the_results": {"notes": ["Within 1.5 eV of the Fermi level the density of states, per eV and atom and averaged over about 0.1 eV, is highest (0.95) at +1.10 eV. It stays above half of that from +0.48 to +1.33 eV. Within 1.5 eV of the Fermi level it is lowest (0.035) at −1.05 eV.", "The remaining notes are on the crystal's structure and ground state.", "Started from a learned potential's guess instead, DFT relaxes the crystal into another form, with space group C2/m and 13.91 Å³ per atom, which is 3 meV per atom lower.", "The electrons with a U may settle in several states, and this is the lowest that a search found in this cell.", "The crystal comes out as a metal with its U, which suits insulators: a U favours moments, and an order of charges or orbitals that would open a gap can be missed."]}, "run_times": {"this_property": ["Our DFT code, r²SCAN+U single point with density of states (30 atoms, 7×7×7 k-mesh, 13×13×13 k-mesh for the density of states, spin-polarised): 18 min on 16 vCPUs (Intel Xeon)."]}}